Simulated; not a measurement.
{"material": "amorphous Zr₃₃Hf₂₇Y₂₁Ti₁₉ oxide", "nominal_atomic_percent": {"Hf": 9.33, "O": 65.46, "Ti": 6.56, "Y": 7.25, "Zr": 11.4}, "how_its_cells_were_made": "The learned potential PET-MAD-S 1.6 cooled 6 melts of about 100 atoms (starting temperature 4100 to 4500 K) at 91 to 280 K/ps, with its pressure corrected to DFT's, to 45% of their starting temperature, and then to 300 K in a few ps. VASP, in r²SCAN+rVV10 without spin, then relaxed each glass's atoms and volume at 0 K. Springs kept the hot anions from pairing. So fast a quench leaves more disorder than a real glass has, and the composition may really crystallise or unmix.", "cells": 6, "density": {"method": "The volume that VASP's r²SCAN+rVV10 gave after the learned potential's quench.", "known_error": "It was 4% from the measured density (root mean square) in 45 oxide glasses and dense films.", "g_per_cm3": 6.29}, "thermal_conductivity": {"method": "Calculated by the harmonic theory of Allen and Feldman, in r²SCAN+rVV10 without spin, by our plane-wave PAW DFT code. That relaxed each cell's atoms again at its volume, to 0.003 eV/Å, and found its force constants by perturbation theory, at 500 eV and Γ. They were interpolated to 4×4×4 wavevectors, with the long-ranged forces of the Born charges. A mode's diffusivity sums its couplings to the others by the heat flux, and we gave that sum's delta function a Gaussian's standard deviation of 1.1 to 1.2 meV, which is four spacings of the lower half of the modes. The modes have Bose–Einstein statistics, and the structure is frozen at every temperature. Anharmonicity, the long free paths of sound waves, any electrons' heat and a film's interfaces are left out.", "known_error": "It usually reads low, and it failed its check on films. For about 55 bulk oxide glasses at room temperature, it gave a median 0.8 of the measured value, and 0.65 to 1.1 for eight in ten. About a quarter of those were measured as diffusivities, which we multiplied by our own heat capacities. For 19 oxide and nitride films the median was 0.8 too, but that range was 0.5 to 1.6, and it predicted the changes between one laboratory's films no better than assuming none. In–Zn and In–Ga–Zn oxides read 0.45 to 0.75, and no oxide of Hf or Zr could be checked. Other temperatures are nearly unchecked, and the cold values can be much lower still, as Si₃N₄'s was at 100 K.", "numerical_tests": "In tests on three to fourteen oxide cells each, other k-points, a higher cutoff or HSE06 moved the value at 300 K by under 2%. Twice the atoms moved Al₂O₃'s by 2%, and SiO₂'s by −1 ± 8%. VASP's force constants, with our own sum, agreed within 3% in two cells.", "cautions": ["Some of these results are doubtful; see the notes after them."], "at_300_k_w_per_m_k": 0.922, "its_standard_error_over_the_cells": 0.01, "by_cell_at_300_k_w_per_m_k": {"1": 0.889, "2": 0.872, "3": 0.942, "4": 0.94, "5": 0.95, "6": 0.938}, "thermal_diffusivity_at_300_k_mm2_per_s": 0.365, "by_temperature_w_per_m_k": {"100 K": 0.434, "150 K": 0.619, "200 K": 0.756, "250 K": 0.853, "300 K": 0.922, "400 K": 1.01, "500 K": 1.05, "600 K": 1.08}, "notes_on_the_results": {"cautions": ["In cells 4 and 6, the Bragg reflections are near or over our limit for a glass, so there may be some crystalline order.", "In cells 1 and 5, some interpolated modes away from Γ are imaginary, and are left out."]}}, "minimum_thermal_conductivity": {"method": "Cahill and Pohl's formula, for comparison, with the speeds of sound from Voigt's averages of VASP's r²SCAN+rVV10 elastic constants. For those a learned potential proposed how the ions follow a strain.", "known_error": "For about 75 oxides and nitrides, the value at 300 K was a median 1.0 times the measured one, and 0.7 to 1.6 for eight in ten. Such cells' Young's moduli average about a fifth under the measured ones, so the speeds are probably a tenth low.", "longitudinal_and_transverse_speeds_km_per_s": [5.46, 2.86], "at_300_k_w_per_m_k": 1.0, "at_high_temperature_w_per_m_k": 1.2}, "thermodynamics": {"method": "Our harmonic sums over the same r²SCAN+rVV10 modes of our DFT code, at constant volume.", "known_error": "They weren't checked against measurements. They leave out anharmonicity, expansion, the glass transition and the configurational entropy.", "heat_capacity_j_per_g_k": {"100 K": 0.158, "150 K": 0.246, "200 K": 0.315, "250 K": 0.365, "300 K": 0.401, "400 K": 0.447, "500 K": 0.473, "600 K": 0.489}, "vibrational_entropy_at_300_k_j_per_k_and_mole_of_atoms": 19.3, "zero_point_energy_mev_per_atom": 68.0}, "vibrations": {"method": "Our sums over the same harmonic r²SCAN+rVV10 modes and Allen–Feldman diffusivities of our DFT code, with the cells pooled. A participation ratio is 1 where all atoms share a mode's energy equally.", "known_error": "They weren't checked against measurements. In four cells of various glasses, VASP's wavenumbers agreed within about 5 cm⁻¹ (root mean square). So small a cell describes the lowest band poorly, and overstates a localised mode's participation ratio.", "columns": ["per cent of the modes", "their mean diffusivity in mm²/s", "per cent of the conductivity at 300 K", "their mean participation ratio at Γ", "per cent of the infrared intensity at Γ, by the Born charges of every cell"], "by_wavenumber_per_cm": {"0 to 50": [1.3, 1.027, 4.9, 0.19, 0.1], "50 to 100": [6.2, 0.534, 11.7, 0.24, 0.7], "100 to 150": [9.1, 0.43, 13.8, 0.27, 1.3], "150 to 200": [9.0, 0.405, 12.4, 0.36, 4.6], "200 to 250": [8.9, 0.358, 10.4, 0.4, 6.6], "250 to 300": [8.6, 0.317, 8.6, 0.42, 11.0], "300 to 350": [7.8, 0.301, 6.9, 0.41, 13.0], "350 to 400": [7.6, 0.313, 6.6, 0.38, 14.1], "400 to 450": [7.7, 0.319, 6.4, 0.36, 13.5], "450 to 500": [7.2, 0.303, 5.2, 0.36, 9.1], "500 to 550": [6.7, 0.295, 4.3, 0.32, 8.4], "550 to 600": [5.6, 0.284, 3.2, 0.3, 6.6], "600 to 650": [3.8, 0.305, 2.1, 0.29, 3.8], "650 to 700": [3.4, 0.29, 1.6, 0.3, 2.1], "700 to 750": [3.2, 0.256, 1.2, 0.22, 1.8], "750 to 800": [2.5, 0.195, 0.6, 0.14, 1.7], "800 to 850": [1.1, 0.13, 0.2, 0.07, 1.1], "850 to 900": [0.4, 0.067, 0.0, 0.04, 0.4]}}, "dielectric_response": {"method": "Perturbation theory in r²SCAN+rVV10 by our DFT code, on a shifted 2×2×2 mesh, with the ions' part from the harmonic modes at Γ. One soft mode can dominate that part in a cell, so these are medians over every cell.", "known_error": "These weren't themselves checked against measurements. In 356 oxide cells both constants were a median 2% above those of a method in VASP, whose static constant erred by about 25% against measured oxides. That one was 1.6 to 1.8 times too high for five of nine films with much La or Zr, and only 0.4 to 0.6 of the four highest measured constants, those of Nb₂O₅, SrTa₂O₆, LaLuO₃ and a bismuth borate.", "electronic_dielectric_constant": 4.6, "static_dielectric_constant": 22.1, "mean_born_charges_e": {"Hf": 5.03, "O": -2.52, "Ti": 4.71, "Y": 3.97, "Zr": 5.12}}, "notes_on_the_results": {"remarks": ["1 of the 6 melts showed Bragg peaks at first, and ended amorphous only when cooled again, faster."]}, "run_times": ["r²SCAN+rVV10 relaxation, perturbation theory with a field and Allen–Feldman sums in our DFT code, 6 runs (99 to 101 atoms): 633 to 749 s each on 16 vCPUs (AMD EPYC)."]}